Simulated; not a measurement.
{"title": "Selective deposition: binding and first reactions of SiH₄ [silane] on Si(100)-(2×1), with one H on each dimer atom", "notation": "A star marks what is bound to the surface.", "series": [{"series": "Selective deposition: SiH₄ [silane] on each surface", "what_changes": "the surface"}, {"series": "Selective deposition: each precursor on Si(100)-(2×1), with one H on each dimer atom", "what_changes": "the precursor"}], "method": {"slab": "The slab was cut from the bulk crystal, with 7 atomic layers and an H-capped back. The lowest 2 layers and their H are held. For this record DFT relaxed all but the 32 held atoms of the slab's 80 (Si₅₆H₂₄), in a periodic cell of 10.87 by 10.87 Å at 90° (1.18 nm²) that is 27.5 Å high.", "dft": "Plane-wave PAW DFT, with a cutoff of 510 eV (around which the plane waves fade out), a 2×2 mesh of k-points shifted from Γ by 0.5 and 0.5 of a step, Gaussian smearing of 0.01 eV and a dipole correction. Each gas is one molecule in a box, at the same cutoff. Structures were converged on r²SCAN+rVV10's own forces, to 0.03 eV/Å unless a doubt says otherwise, by our optimiser, in which a learned potential only chooses the next point. Each energy is then a single point with a search for lower electronic states, magnetic ones included. The values in HSE06-D3(BJ), optB88-vdW, rev-vdW-DF2 and ωB97M-V are such single points on r²SCAN+rVV10's structures, and not those methods' own minima or saddles.", "search_for_poses": "Poses of the whole molecule were proposed by the learned potential PET-MAD-S 1.6.0 and another learned potential, from 208 starts and by brief heating. DFT relaxed 6 of the lowest. The bound state is the lowest that stayed whole, of those and of the reactions' own starts, and a lower one may exist.", "search_for_reactions": "The sorts of reaction were chosen by rule, from the molecule's groups and the face's sites. Each was searched with the potential PET-MAD (PET-MAD-S 1.6, learned from r²SCAN without spin), with D3(BJ) added, from many docked starts at a few sites of each kind and from the lowest poses, by climbing from half-made bonds and by driving them. A second search with a learned potential proposed further paths. DFT followed the likeliest paths of the likeliest sorts, going by their tops and by how firmly their products are held. A product is its own path's, and a lower one may lie at another site. A saddle has a negative curvature in DFT, and was followed down on both sides. No barrier was searched for between the gas, the bound state and a path's own start. A lower path, or another reaction altogether, may exist.", "warnings": "The optimiser's points go through the program's interface for dynamics, which can warn of a trajectory's energy whenever the search jumps to an unrelated structure. A real change of electronic state at a given structure shows against its single point, and is then listed as a doubt.", "states": "All of these are r²SCAN+rVV10's, unless a key names another method. An atom's number is its place in the cell, and a bonded neighbour is any atom within about 1.3 times the sum of the covalent radii, which at a saddle can be a mere contact. Energies count from the surface before the step, with any arriving gas far away. An imaginary wavenumber is from DFT's curvature along a direction that the optimiser's model gave, so its size is a lower limit. Bader's charges are left out where their basins were doubtful, and on a slab with covalent bonds between like atoms, where their signs can mislead. Löwdin's are on another scale, and are too positive by the electrons that their orbitals miss, as their mean shows. A slab's gap and edges are those of the whole thin slab at its k-points, surface states and underside included, so they aren't the material's own. Those points omit Γ, so they can overstate even the slab's gap, and serve only to compare states. Where a molecule has no bound empty level, its LUMO is a state of its box. The dipole is the whole cell's, and is positive where its positive end is on top. Lists of vibrations hold the other atoms still, and so can give a smaller imaginary one. Positions are those of the molecule and the atoms that hold it, with the vacuum along +z."}, "known_errors": ["This method's transition states missed our check against measurements: r²SCAN+rVV10 put 18 of 19, mostly of small molecules on silicon and metals, lower against the gas than experiments do, and was off by 0.38 eV on average (76% of their mean size, or 3.7 decades in a rate at 250 °C), and rev-vdW-DF2 by 0.30 eV (59%). A second check judged r²SCAN+rVV10's mean errors by pass marks that we fixed beforehand. Its measurements are mostly of small molecules, and its desorptions mostly of weakly bound ones, near 200 K. The 55 free-energy barriers to desorption from metals were 22% off, mostly too high, which passes, but is no better than guessing one value for all (rev-vdW-DF2 was 30% off, mostly too low, and misses). Without Au and Ag r²SCAN+rVV10's error is 32%, which would miss. The 31 on bare oxides and graphite were 18% off, which passes (rev-vdW-DF2 was 29% off, and misses). The 20 prefactors of desorption were 1.5 decades off, mostly too high, which only just passes, but is no better than guessing one value for all. The 16 free-energy barriers to a first reaction on metals were 26% off, mostly too low, which misses (rev-vdW-DF2 was 26% off, mostly too low, and misses). The 14 free-energy barriers to a layer's decomposition on metals were 51% off, mostly too high, which misses, and is no better than guessing one value for all (rev-vdW-DF2 was 50% off, and misses). The worst was four times too high, in a perfect layer that left its fragments no free site, and 3 more layers gave no value. The 10 chances that a precursor reacts at a collision were 4.2 decades off, too high in 8, which misses, and is no better than guessing one value for all (rev-vdW-DF2 was 4.0 decades off, too high in 8, and misses). About half of those references are our estimates from the dose that saturates a face, whereas the calculation is for its best site. The 12 chances that H₂ or CH₄ reacts at a collision with a metal were 1.6 decades off, too high in 12, which passes (rev-vdW-DF2 was 1.0 decades off, too high in 10, and passes). The 43 full layers' densities were 27% off, which misses. On metals the outcome was right for 42 of 43 molecules that react on heating, and 18 of 27 that leave whole, which misses. Another 5 of its slowest cases hadn't ended. No rate was checked for a precursor of Mo, Ru or Hf, on a native oxide, or for any precursor on a layer.", "In r²SCAN+rVV10, 39 bound states moved by 0.02 eV on average (1% of the binding), and by 0.2 eV at most. The tops of 34 fastest reactions moved by 0.11 eV (11% of the barrier): four were lower by 0.1 to 0.5 eV, and three were higher, the worst by 0.8 and 1.2 eV. Once a slower reaction's top fell by 0.5 eV, which made it the fastest. Both searches share their potentials and their rules for sites, so they can miss the same path.", "Outside the rates, energies are electronic ones, extrapolated to no smearing, with no zero-point, thermal or entropy terms and no spin–orbit coupling. They hold for this slab and coverage, and the slab's size wasn't varied for this case.", "The face is one ideal slab, without steps, defects or impurities other than any that its description names, and it carries one such molecule in each cell.", "These are calculated steps on ideal slabs, and no forecast of whether or where a film grows, even where the methods agree. A rule that we built on such steps called 22 of 50 published cases of selective deposition rightly (44%), where always saying “no selectivity” gets 25.", "Our H-terminated Si(100) is taken to keep all its H, but a dimer's loss of H₂ costs only 2.2 eV on average in r²SCAN+rVV10. So a hot face has some bare dimers, whose reactions are left out, and can outweigh those that are given."], "doubts": ["This is the flat monohydride, whereas a wafer that was last cleaned in HF is rougher and richer in H."], "binding": {"value": {"quantity": "adsorption energy, which is negative where it binds. With its sign turned it's the barrier to desorption, if none lies in the way of adsorption", "eV": {"r²SCAN+rVV10": -0.19, "HSE06-D3(BJ)": -0.29, "optB88-vdW": -0.27, "rev-vdW-DF2": -0.2, "ωB97M-V": -0.26}, "agreement": "The slab's 5 methods with dispersion agree on the sign, and span 0.10 eV, or 53% of r²SCAN+rVV10's value."}, "relaxed_poses_above_the_lowest_in_r²SCAN+rVV10_eV": "0.00, 0.00, 0.01, 0.01, 0.05, 0.05. These are the relaxations' own energies, before any search for a lower magnetic state.", "held_by": "no bond or hydrogen bond, going by distances", "shortest_distances_Å": {"its Si to the face's H": 2.96}, "states": {"the surface alone": {"bonded_neighbours_Å": {"H77": "Si53 1.49", "H80": "Si56 1.49"}, "loewdin_charges_e": {"H77": -0.04, "H80": -0.04, "mean of all atoms": 0.04}, "gap_eV": {"r²SCAN+rVV10": 1.69, "HSE06-D3(BJ)": 2.12}, "band_edges_from_the_vacuum_eV": {"r²SCAN+rVV10": {"highest_filled": -5.24, "lowest_empty": -3.56}, "HSE06-D3(BJ)": {"highest_filled": -5.49, "lowest_empty": -3.37}}, "dipole_e_Å": 0.04}, "the free molecule": {"bonded_neighbours_Å": {"Si81": "H82 1.48, H84 1.48, H83 1.48, H85 1.48"}, "loewdin_charges_e": {"Si81": 0.56, "mean of all atoms": 0.05}, "homo_lumo_gap_eV": {"r²SCAN+rVV10": 8.81, "HSE06-D3(BJ)": 9.02}}, "the bound molecule": {"bonded_neighbours_Å": {"H77": "Si53 1.49", "H80": "Si56 1.49", "Si81": "H83 1.48, H82 1.48, H85 1.48, H84 1.48"}, "loewdin_charges_e": {"H77": -0.06, "H80": -0.06, "Si81": 0.53, "mean of all atoms": 0.04}, "gap_eV": {"r²SCAN+rVV10": 1.69, "HSE06-D3(BJ)": 2.12}, "dipole_e_Å": 0.04}}, "vibrations": {"method": "r²SCAN+rVV10, harmonic, with imaginary wavenumbers written as negative", "moving_atoms": "H4Si", "zero_point_energy_less_the_reactants_eV": 0.04, "wavenumbers_per_cm": [2241, 2238, 2231, 2215, 970, 964, 902, 895, 894, 221, 180, 154, 54, 43, 40]}, "positions_Å": "Si53 -3.24 5.95 14.95; Si56 0.52 2.19 14.95; H77 -2.90 5.59 16.35; H80 0.15 2.54 16.35; Si81 -0.32 5.12 17.73; H82 0.95 4.67 18.34; H83 -1.36 4.08 17.95; H84 -0.12 5.32 16.27; H85 -0.75 6.39 18.35"}, "reactions": [{"sort": "scission of its Si–H bond", "equation": "SiH₄ → SiH₃* + H*, opening one of the face's Si–Si bonds", "reacting_bonds": {"where_the_path's_search_began": "with the molecule's Si brought to a SiH bonded to three Si, and its H to a SiH bonded to three Si, across the bond between those", "bonds_to_form": ["Si81–Si49", "H82–Si52"], "bonds_to_break": ["Si81–H82", "Si49–Si52"]}, "outcome": "One saddle was found on the path.", "clusters": "A value “on a cluster” is the slab's in ωB97M-V, plus the named method's less ωB97M-V's on H18Si10, which is cut from each structure around the reacting atoms, with H on its 12 cut bonds. A gas is its own cluster. Those runs are the DFT code's, all-electron and scalar-relativistic, with the functionals in x2c-TZVPPall with added diffuse functions, and with no counterpoise correction. CCSD(T) is on restricted Hartree–Fock orbitals, with a frozen core and frozen natural orbitals, in x2c-TZVPPall, and MP2 adds the step to x2c-QZVPPall with diffuse functions, without extrapolating. Whatever the cluster leaves out, such as most of a molecule's binding by dispersion, stays the hybrid's. As a test of the cut, the change from r²SCAN+rVV10 to ωB97M-V in the barrier differs by 0.03 eV between cluster and slab, or 1% of that value.", "values": [{"quantity": "barrier, from the bound molecule to the highest saddle", "eV": {"r²SCAN+rVV10": 2.35, "HSE06-D3(BJ)": 2.3, "optB88-vdW": 2.28, "rev-vdW-DF2": 2.25, "ωB97M-V": 2.48}, "agreement": "The slab's 5 methods with dispersion span 0.23 eV, or 10% of r²SCAN+rVV10's value."}, {"quantity": "energy of the highest saddle, from the reactants apart", "eV": {"r²SCAN+rVV10": 2.16, "CCSD(T) on a cluster": 2.32, "HSE06-D3(BJ)": 2.01, "optB88-vdW": 2.01, "rev-vdW-DF2": 2.05, "ωB97M-V": 2.21}, "agreement": "The slab's 5 methods with dispersion agree on the sign, and span 0.20 eV, or 9% of r²SCAN+rVV10's value."}, {"quantity": "reaction energy with all the products on the surface, from the reactants apart", "eV": {"r²SCAN+rVV10": -0.22, "CCSD(T) on a cluster": -0.25, "HSE06-D3(BJ)": -0.34, "optB88-vdW": -0.3, "rev-vdW-DF2": -0.21, "ωB97M-V": -0.28}, "agreement": "The slab's 5 methods with dispersion agree on the sign, and span 0.13 eV, or 59% of r²SCAN+rVV10's value."}], "states": [{"state": "the path's start", "is": "a minimum", "energy_eV": -0.13, "lengths_Å": {"Si81–Si49": 4.2, "H82–Si52": 3.23, "Si81–H82": 1.48, "Si49–Si52": 2.41}, "bonded_neighbours_Å": {"Si49": "H73 1.49, Si41 2.35, Si48 2.36, Si52 2.41", "Si52": "H76 1.49, Si44 2.35, Si43 2.36, Si49 2.41", "Si81": "H82 1.48, H84 1.48, H85 1.48, H83 1.48", "H82": "Si81 1.48"}, "loewdin_charges_e": {"Si49": 0.15, "Si52": 0.15, "Si81": 0.55, "H82": -0.11, "mean of all atoms": 0.04}, "gap_eV": {"r²SCAN+rVV10": 1.69, "HSE06-D3(BJ)": 2.12}, "dipole_e_Å": 0.06}, {"state": "the saddle", "is": "a saddle", "energy_eV": 2.16, "lengths_Å": {"Si81–Si49": 3.02, "H82–Si52": 1.66, "Si81–H82": 1.57, "Si49–Si52": 3.34}, "angles_deg": {"H82–Si81–Si49": 85, "Si52–Si49–Si81": 54, "Si81–H82–Si52": 129, "Si49–Si52–H82": 73}, "imaginary_wavenumber_per_cm": 303, "bonded_neighbours_Å": {"Si49": "H73 1.51, Si48 2.35, Si41 2.35", "Si52": "H76 1.51, H82 1.66, Si43 2.33, Si44 2.33, Si81 2.92", "Si81": "H83 1.47, H84 1.47, H85 1.50, H82 1.57, Si52 2.92", "H82": "Si81 1.57, Si52 1.66"}, "loewdin_charges_e": {"Si49": -0.17, "Si52": 0.38, "Si81": 0.67, "H82": -0.09, "mean of all atoms": 0.04}, "gap_eV": {"r²SCAN+rVV10": 1.37, "HSE06-D3(BJ)": 1.8}, "dipole_e_Å": 0.24}, {"state": "the path's end", "is": "a minimum", "energy_eV": -0.22, "lengths_Å": {"Si81–Si49": 2.35, "H82–Si52": 1.49, "Si81–H82": 2.6, "Si49–Si52": 4.13}, "bonded_neighbours_Å": {"Si49": "H73 1.50, Si81 2.35, Si41 2.36, Si48 2.36", "Si52": "H82 1.49, H76 1.49, Si43 2.34, Si44 2.34", "Si81": "H85 1.48, H83 1.48, H84 1.49, Si49 2.35", "H82": "Si52 1.49"}, "loewdin_charges_e": {"Si49": 0.1, "Si52": 0.28, "Si81": 0.4, "H82": -0.09, "mean of all atoms": 0.04}, "gap_eV": {"r²SCAN+rVV10": 1.74, "HSE06-D3(BJ)": 2.18}, "dipole_e_Å": 0.03}], "vibrations_at_its_top": {"method": "r²SCAN+rVV10, harmonic, with imaginary wavenumbers written as negative", "moving_atoms": "H6Si3", "zero_point_energy_less_the_reactants_eV": -0.01, "wavenumbers_per_cm": [2285, 2242, 2123, 2061, 2053, 1866, 1130, 972, 856, 784, 766, 673, 618, 568, 557, 438, 366, 323, 315, 291, 239, 220, 131, 111, 73, 45, -310]}, "positions_Å": {"the saddle": "Si41 4.10 6.69 13.77; Si43 3.96 1.38 13.68; Si44 6.77 4.20 13.70; Si48 1.46 4.06 13.77; Si49 3.16 4.99 15.09; Si52 5.51 2.63 14.87; H73 2.40 5.77 16.14; H76 6.54 1.67 15.42; Si81 4.76 3.87 17.40; H82 4.99 2.65 16.45; H83 3.34 3.79 17.80; H84 5.38 5.18 17.09; H85 5.60 3.25 18.48", "the path's end": "Si41 4.13 6.76 13.74; Si43 4.03 1.38 13.72; Si44 6.77 4.12 13.72; Si48 1.40 4.03 13.75; Si49 2.54 5.62 15.06; Si52 5.45 2.70 15.03; H73 1.48 6.68 15.21; H76 6.34 1.81 15.84; Si81 3.10 5.14 17.29; H82 4.64 3.49 15.99; H83 2.78 3.73 17.66; H84 2.29 6.05 18.14; H85 4.53 5.39 17.56"}}, {"sort": "exchange of its H with the face's Si–H", "equation": "Si–H* + SiH₄ → Si–SiH₃* + H₂", "reacting_bonds": {"where_the_path's_search_began": "at a SiH bonded to three Si, with that group's own hydrogen", "bonds_to_form": ["H77–H82", "Si81–Si53"], "bonds_to_break": ["Si53–H77", "Si81–H82"]}, "outcome": "One saddle was found on the path.", "clusters": "A value “on a cluster” is the slab's in ωB97M-V, plus the named method's less ωB97M-V's on H14Si5, which is cut from each structure around the reacting atoms, with H on its 8 cut bonds. A gas is its own cluster. Those runs are the DFT code's, all-electron and scalar-relativistic, with the functionals in x2c-TZVPPall with added diffuse functions, and with no counterpoise correction. CCSD(T) is on restricted Hartree–Fock orbitals, with a frozen core and frozen natural orbitals, in x2c-TZVPPall, and MP2 adds the step to x2c-QZVPPall with diffuse functions, without extrapolating. Whatever the cluster leaves out, such as most of a molecule's binding by dispersion, stays the hybrid's. As a test of the cut, the change from r²SCAN+rVV10 to ωB97M-V in the barrier differs by 0.02 eV between cluster and slab, or 1% of that value.", "values": [{"quantity": "barrier, from the bound molecule to the highest saddle", "eV": {"r²SCAN+rVV10": 2.47, "HSE06-D3(BJ)": 2.48, "optB88-vdW": 2.57, "rev-vdW-DF2": 2.43, "ωB97M-V": 2.86}, "agreement": "The slab's 5 methods with dispersion span 0.43 eV, or 17% of r²SCAN+rVV10's value."}, {"quantity": "energy of the highest saddle, from the reactants apart", "eV": {"r²SCAN+rVV10": 2.28, "CCSD(T) on a cluster": 2.67, "HSE06-D3(BJ)": 2.19, "optB88-vdW": 2.3, "rev-vdW-DF2": 2.23, "ωB97M-V": 2.59}, "agreement": "The slab's 5 methods with dispersion agree on the sign, and span 0.40 eV, or 18% of r²SCAN+rVV10's value."}, {"quantity": "reaction energy with all the products on the surface, from the reactants apart", "eV": {"r²SCAN+rVV10": -0.19, "CCSD(T) on a cluster": -0.18, "HSE06-D3(BJ)": -0.33, "optB88-vdW": -0.27, "rev-vdW-DF2": -0.24, "ωB97M-V": -0.14}, "agreement": "The slab's 5 methods with dispersion agree on the sign, and span 0.19 eV, or 100% of r²SCAN+rVV10's value."}, {"quantity": "reaction energy with the by-product in the gas, from the reactants apart", "eV": {"r²SCAN+rVV10": -0.17, "CCSD(T) on a cluster": -0.14, "HSE06-D3(BJ)": -0.28, "optB88-vdW": -0.22, "rev-vdW-DF2": -0.21, "ωB97M-V": -0.09}, "agreement": "The slab's 5 methods with dispersion agree on the sign, and span 0.19 eV, or 112% of r²SCAN+rVV10's value."}, {"quantity": "desorption energy of the by-product, which includes the surface's relaxation afterwards, with no barrier searched for", "eV": {"r²SCAN+rVV10": 0.02, "CCSD(T) on a cluster": 0.04, "HSE06-D3(BJ)": 0.05, "optB88-vdW": 0.05, "rev-vdW-DF2": 0.03, "ωB97M-V": 0.05}, "agreement": "The slab's 5 methods with dispersion agree on the sign, and span 0.03 eV."}], "states": [{"state": "the saddle", "is": "a saddle", "energy_eV": 2.28, "lengths_Å": {"H77–H82": 1.06, "Si81–Si53": 2.52, "Si53–H77": 1.83, "Si81–H82": 1.66}, "angles_deg": {"Si53–H77–H82": 152, "Si81–H82–H77": 80, "H77–Si53–Si81": 46, "H82–Si81–Si53": 82}, "imaginary_wavenumber_per_cm": 1143, "bonded_neighbours_Å": {"Si53": "H77 1.83, Si44 2.35, Si45 2.38, Si50 2.41, Si81 2.52", "H77": "Si81 1.81, Si53 1.83", "Si81": "H83 1.49, H84 1.50, H85 1.51, H82 1.66, H77 1.81, Si53 2.52", "H82": "Si81 1.66"}, "loewdin_charges_e": {"Si53": 0.06, "H77": 0.05, "Si81": 0.45, "H82": 0.01, "mean of all atoms": 0.04}, "gap_eV": {"r²SCAN+rVV10": 1.7, "HSE06-D3(BJ)": 2.12}, "dipole_e_Å": 0.04}, {"state": "the path's end", "is": "a minimum", "energy_eV": -0.19, "lengths_Å": {"H77–H82": 0.74, "Si81–Si53": 2.34, "Si53–H77": 3.97, "Si81–H82": 3.42}, "bonded_neighbours_Å": {"Si53": "Si81 2.34, Si45 2.36, Si44 2.36, Si50 2.41", "H77": "H82 0.74", "Si81": "H84 1.49, H83 1.49, H85 1.49, Si53 2.34", "H82": "H77 0.74"}, "loewdin_charges_e": {"Si53": 0.0, "H77": 0.02, "Si81": 0.4, "H82": 0.04, "mean of all atoms": 0.04}, "gap_eV": {"r²SCAN+rVV10": 1.69, "HSE06-D3(BJ)": 2.12}, "dipole_e_Å": 0.04}, {"state": "the surface after the step", "is": "a minimum", "lengths_Å": {"Si81–Si53": 2.34}, "bonded_neighbours_Å": {"Si53": "Si81 2.34, Si44 2.36, Si45 2.36, Si50 2.41", "Si81": "H84 1.49, H85 1.49, H83 1.49, Si53 2.34"}, "loewdin_charges_e": {"Si53": 0.0, "Si81": 0.41, "mean of all atoms": 0.04}, "gap_eV": {"r²SCAN+rVV10": 1.69, "HSE06-D3(BJ)": 2.13}, "band_edges_from_the_vacuum_eV": {"r²SCAN+rVV10": {"highest_filled": -5.26, "lowest_empty": -3.56}, "HSE06-D3(BJ)": {"highest_filled": -5.51, "lowest_empty": -3.38}}, "dipole_e_Å": 0.03}]}], "rates": {"about": "Rates are by transition-state theory, from each named method's energies on r²SCAN+rVV10's structures, with a value for each temperature. The spread is the range of the methods' logarithms. rev-vdW-DF2 and optB88-vdW are close kin, so their agreement shows little. Gases are ideal, with their translation, rigid rotation, symmetry number and spin. Calculated vibrations are r²SCAN+rVV10's harmonic ones, of the whole molecule and of the surface's light atoms that it engages. A small imaginary one counts as real, and any under 50 cm⁻¹ is raised to that. Estimated vibrations come from a rule of ours, which turns a gas's rigid motions into soft vibrations and is fitted to calculated ones, so their prefactors are only typical ones. On 919 calculated states, most of them outside that fit, it misses the free energy's thermal part by 12% on average (about 13-fold in a rate at 280 °C), and by far more with bulky ligands, so it's shifted to match a like calculated state where there is one. Every site is taken to cover 0.2 nm², to match the calculated one, to ignore its neighbours and to trap each molecule that strikes it while it's empty. Desorption follows from that by detailed balance. “At once” marks a constant over kT/h, about 10¹³ s⁻¹, where this theory fails and no spread is given. A reaction's rate is how fast an unreacted site is converted for good, if that were its only reaction. A product can fall back until its by-product leaves, or until a further step uses it up, which is assumed to take a second. Only the time that a site spends unreacted is counted, so a rate can exceed that step's. The rate includes the wait for a molecule, so it can't exceed the collisions, and methods that all reach that limit may still differ on the barrier. Tunnelling, other conformers and a weakly bound molecule's free gliding are left out, so the spread isn't the whole error. These are single steps on an ideal face, and not rates of growth.", "celsius": [150, 250, 350, 450], "gas_pressure_Pa": 10, "log10_collisions_with_a_site_per_second": [4.7, 4.6, 4.6, 4.5], "the_whole_molecule": {"vibrations": "calculated", "entropy_of_adsorption_J_per_mol_K_at_250_C_and_1_bar": -104, "desorption": {"log10_rate_constant_per_second": {"r²SCAN+rVV10": [12.9, "at once", "at once", "at once"], "rev-vdW-DF2": [12.7, 13.0, 13.1, 13.2], "optB88-vdW": [11.9, 12.3, 12.6, 12.7], "HSE06-D3(BJ)": [11.7, 12.1, 12.4, 12.6], "ωB97M-V": [12.0, 12.4, 12.6, 12.7], "spread": [1.2, null, null, null]}}, "log10_share_of_sites_taken_if_it_did_not_react": {"r²SCAN+rVV10": [-8.2, -8.5, -8.6, -8.7], "rev-vdW-DF2": [-8.1, -8.3, -8.5, -8.6], "optB88-vdW": [-7.3, -7.7, -8.0, -8.2], "HSE06-D3(BJ)": [-7.0, -7.5, -7.8, -8.0], "ωB97M-V": [-7.3, -7.8, -8.0, -8.2], "spread": [1.2, 1.0, 0.8, 0.7]}}, "reactions": [{"equation": "SiH₄ → SiH₃* + H*, opening one of the face's Si–Si bonds", "vibrations": "calculated", "over_its_transition_state_from_the_bound_molecule": {"log10_prefactor_per_second_at_250_C": 12.2, "arrhenius_activation_energy_eV_at_250_C": {"r²SCAN+rVV10": 2.31, "rev-vdW-DF2": 2.21, "optB88-vdW": 2.24, "HSE06-D3(BJ)": 2.26, "ωB97M-V": 2.44}, "log10_rate_constant_per_second": {"r²SCAN+rVV10": [-15.4, -10.1, -6.5, -4.0], "rev-vdW-DF2": [-14.2, -9.1, -5.7, -3.2], "optB88-vdW": [-14.5, -9.4, -6.0, -3.5], "HSE06-D3(BJ)": [-14.7, -9.6, -6.1, -3.6], "ωB97M-V": [-16.9, -11.3, -7.5, -4.8], "spread": [2.7, 2.2, 1.8, 1.6]}}, "log10_reverse_rate_constant_per_second": {"r²SCAN+rVV10": [-15.0, -9.6, -6.0, -3.4], "rev-vdW-DF2": [-13.5, -8.4, -5.0, -2.5], "optB88-vdW": [-14.2, -9.0, -5.4, -2.9], "HSE06-D3(BJ)": [-14.6, -9.3, -5.7, -3.1], "ωB97M-V": [-16.3, -10.7, -6.9, -4.1], "spread": [2.8, 2.3, 1.9, 1.6]}, "log10_chance_that_a_colliding_molecule_reacts_before_it_leaves": {"r²SCAN+rVV10": [-28.3, -23.2, -19.7, -17.2], "rev-vdW-DF2": [-26.9, -22.1, -18.8, -16.4], "optB88-vdW": [-26.5, -21.8, -18.5, -16.1], "HSE06-D3(BJ)": [-26.4, -21.7, -18.5, -16.1], "ωB97M-V": [-28.9, -23.7, -20.1, -17.5], "spread": [2.5, 2.0, 1.6, 1.4]}, "log10_rate_per_site_per_second_if_it_were_the_only_reaction": {"r²SCAN+rVV10": [-23.6, -18.6, -15.2, -12.7], "rev-vdW-DF2": [-22.2, -17.5, -14.2, -11.9], "optB88-vdW": [-21.8, -17.1, -13.9, -11.6], "HSE06-D3(BJ)": [-21.8, -17.1, -13.9, -11.6], "ωB97M-V": [-24.2, -19.1, -15.6, -13.0], "spread": [2.4, 2.0, 1.7, 1.4]}}, {"equation": "Si–H* + SiH₄ → Si–SiH₃* + H₂", "vibrations": "calculated and estimated", "over_its_transition_state_from_the_bound_molecule": {"log10_prefactor_per_second_at_250_C": 11.7, "log10_rate_constant_per_second": {"r²SCAN+rVV10": [-16.9, -11.4, -7.7, -5.0], "rev-vdW-DF2": [-16.5, -11.1, -7.4, -4.8], "optB88-vdW": [-18.0, -12.4, -8.5, -5.7], "HSE06-D3(BJ)": [-17.0, -11.5, -7.8, -5.1], "ωB97M-V": [-21.5, -15.2, -10.9, -7.7], "spread": [5.0, 4.1, 3.5, 2.9]}}, "log10_rate_per_site_per_second_if_it_were_the_only_reaction": {"r²SCAN+rVV10": [-25.1, -19.9, -16.3, -13.7], "rev-vdW-DF2": [-24.5, -19.4, -15.9, -13.4], "optB88-vdW": [-25.3, -20.1, -16.5, -13.9], "HSE06-D3(BJ)": [-24.0, -19.0, -15.6, -13.1], "ωB97M-V": [-28.9, -22.9, -18.9, -15.9], "spread": [4.9, 3.9, 3.3, 2.8]}}]}, "run_times": ["placing of the adsorbate's starts, by geometry alone: 2 s on 4 vCPUs (AMD EPYC).", "relaxations with a learned potential, and not DFT, 2 runs (85 atoms): 1 to 9 s each on one shared H100.", "anneals by molecular dynamics, and relaxations with a learned potential, and not DFT, 3 runs (83 to 85 atoms): 17 to 69 s each on one shared H100.", "search for poses with the learned potential PET-MAD-S 1.6.0 and D3 (85 atoms): 802 s on 16 vCPUs (AMD EPYC).", "r²SCAN+rVV10 relaxation, with the learned potential PET-MAD choosing the steps, 12 runs (80 to 85 atoms): 24 to 92 s each on 16 vCPUs (AMD EPYC, Intel Xeon).", "r²SCAN+rVV10 single point, with a search for lower electronic states, 13 runs (80 to 85 atoms): 46 to 201 s each on 16 vCPUs (AMD EPYC, Intel Xeon).", "r²SCAN+rVV10 relaxation of a molecule in the DFT code, with the learned potential PET-MAD choosing the steps, 2 runs (2 to 5 atoms): 15 to 50 s each on 8 vCPUs (AMD EPYC, Intel Xeon).", "r²SCAN+rVV10 single point of a molecule in the DFT code, with a search for lower electronic states, 2 runs (2 to 5 atoms): 16 to 26 s each on 8 vCPUs (AMD EPYC).", "search for the step's paths with the learned potential PET-MAD and D3(BJ), 2 runs (85 atoms): 1,607 to 2,611 s each on 16 vCPUs (AMD EPYC).", "first guesses at the step's saddles with the learned potential PET-MAD and D3(BJ), 2 runs (85 atoms): 155 to 185 s each on 16 vCPUs (AMD EPYC, Intel Xeon).", "searches for saddles and their ends with a learned potential, and not DFT, 6 runs (85 atoms): 7 to 170 s each on one shared H100.", "turning groups about their bonds, with no energies, 2 runs: 2 to 3 s each on 4 vCPUs (AMD EPYC).", "checks of the proposed structures with the learned potential PET-MAD and D3(BJ), 2 runs (85 atoms): 49 to 64 s each on 8 vCPUs (AMD EPYC).", "r²SCAN+rVV10 search for saddles and their ends in the DFT code, with the learned potential PET-MAD choosing the steps, 2 runs (85 atoms): 946 to 1,016 s each on 32 vCPUs (Intel Xeon).", "rev-vdW-DF2 single point of a molecule in the DFT code, with a search for lower electronic states, 2 runs (2 to 5 atoms): 14 to 15 s each on 8 vCPUs (AMD EPYC).", "optB88-vdW single point of a molecule in the DFT code, with a search for lower electronic states, 2 runs (2 to 5 atoms): 15 s each on 8 vCPUs (AMD EPYC).", "HSE06-D3(BJ) single point of a molecule in the DFT code, with a search for lower electronic states, 2 runs (2 to 5 atoms): 9 to 13 s each on 8 vCPUs (AMD EPYC).", "ωB97M-V single point of a molecule in the DFT code, with a search for lower electronic states, 2 runs (2 to 5 atoms): 25 to 166 s each on 8 vCPUs (AMD EPYC, Intel Xeon).", "rev-vdW-DF2 single point, with a search for lower electronic states, 2 runs (80 to 85 atoms): 33 to 35 s each on 16 vCPUs (AMD EPYC).", "optB88-vdW single point, with a search for lower electronic states, 2 runs (80 to 85 atoms): 29 to 33 s each on 16 vCPUs (AMD EPYC).", "HSE06-D3(BJ) single point, with a search for lower electronic states (80 atoms): 22 s on one H200.", "ωB97M-V single point, with a search for lower electronic states (80 atoms): 34 s on one H200.", "rev-vdW-DF2 single points on 3 structures in the DFT code, with a search for lower electronic states (85 atoms): 303 s on 16 vCPUs (Intel Xeon).", "optB88-vdW single points on 3 structures in the DFT code, with a search for lower electronic states (85 atoms): 104 s on 16 vCPUs (AMD EPYC).", "HSE06-D3(BJ) single points on 3 structures in the DFT code, with a search for lower electronic states (85 atoms): 786 s on 16 vCPUs (AMD EPYC).", "ωB97M-V single points on 3 structures in the DFT code, with a search for lower electronic states (85 atoms): 2,459 s on 16 vCPUs (AMD EPYC).", "rev-vdW-DF2 single points on 4 structures in the DFT code, with a search for lower electronic states (85 atoms): 190 s on 16 vCPUs (AMD EPYC).", "optB88-vdW single points on 4 structures in the DFT code, with a search for lower electronic states (85 atoms): 145 s on 16 vCPUs (AMD EPYC).", "HSE06-D3(BJ) single points on 4 structures in the DFT code, with a search for lower electronic states (85 atoms): 1,850 s on 16 vCPUs (Intel Xeon).", "ωB97M-V single points on 4 structures in the DFT code, with a search for lower electronic states (85 atoms): 8,094 s on 16 vCPUs (Intel Xeon).", "r²SCAN+rVV10 force constants by finite differences in the DFT code, 6 runs (80 to 85 atoms): 130 to 1,186 s each on 16 vCPUs (AMD EPYC, Intel Xeon).", "r²SCAN+rVV10 force constants by finite differences in the DFT code (5 atoms): 64 s on 8 vCPUs (AMD EPYC).", "HSE06-D3(BJ) single point, with a search for lower electronic states (85 atoms): 500 s on 16 vCPUs (Intel Xeon).", "ωB97M-V single point, with a search for lower electronic states (85 atoms): 1,938 s on 16 vCPUs (Intel Xeon).", "single points of a molecule or a capped cluster in HSE06-D3(BJ), ωB97M-V, r²SCAN+rVV10, in a triple-zeta basis, in the DFT code, 11 runs (2 to 28 atoms): 5 to 78 s each on 8 vCPUs (AMD EPYC, Intel Xeon).", "CCSD(T) of a molecule or a capped cluster in a triple-zeta basis, with MP2 in a quadruple-zeta one, in the DFT code, 4 runs (23 to 28 atoms): 128 to 408 s each on 32 vCPUs (AMD EPYC, Intel Xeon).", "CCSD(T) of a molecule or a capped cluster in a triple-zeta basis, with MP2 in a quadruple-zeta one, in the DFT code, 7 runs (2 to 19 atoms): 7 to 225 s each on 8 vCPUs (AMD EPYC, Intel Xeon)."]}